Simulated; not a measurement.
{"formula": "CoSb3", "space_group": "Im-3", "property": "an insulator's band gap by Slater's half-occupation idea, a semilocal stand-in for GW", "method": {"name": "the DFT-1/2 method, starting from the crystal as relaxed in r²SCAN", "program": "VASP 6.6.1; Quantum ESPRESSO 7.5 for the free atoms' tabulated potentials", "run_in": "PBEsol-1/2", "in_general": "Ferreira, Marques and Teles's method (2008) adds to PBEsol the change in an atom's potential on losing half an electron, cut off to give the widest gap. It is self-consistent, without spin–orbit coupling. Against Tran and Blaha's measured gaps (2017), ours average 0.3 eV too wide for 32 semiconductors (at worst 1.0), and too narrow for five wide-gap oxides (0.5), seven wide-gap halides (1.0), and copper(I) oxide and halides (0.9). Quantum ESPRESSO's atomic code gives that change in the potential, and VASP the levels. Our own scripts trim the change, add it to the PAW data, choose the shells and radii, and find the band edges.", "caveats": ["Its base functional and its rule for d shells were kept here partly because the alternatives overshot measured gaps further, and this crystal may have been among those compared."]}, "structure": {"cell": {"a": 9.056}, "sites": [["Co", "8c", 0.25, 0.25, 0.25], ["Sb", "24g", 0, 0.1586, 0.334]], "relaxed_in": "r²SCAN", "starting_structure": "a measured one from the Crystallography Open Database"}, "values": {"band_gap_in_PBEsol-1/2_in_eV": 0.2, "excess_of_the_least_direct_gap_over_the_band_gap_in_PBEsol-1/2_in_eV": 0}, "notes_on_the_results": {"notes": ["Band gap in PBEsol-1/2, by VASP, on the structure that r²SCAN gave: 0.20 eV, direct, at Γ.", "In plain PBEsol, the valence top's projection on the atoms' orbitals is 72% Sb p and 22% Co p. A quarter of an electron was taken from Sb 5p, since its atoms are bonded to corrected atoms and share the hole with them.", "The radius was scanned on a coarser k-mesh, where plain PBEsol gives a gap of 0.16 eV. With Sb 5p's potential cut off at 1.91, 2.23 and 2.61 Å, the gap is 0.18, 0.19 and 0.17 eV, so 2.14 Å was taken, at the peak of a curve through those.", "With the correction, the projection is 73% Sb p and 20% Co p at the valence top, and 68% Co d and 21% Sb s at the conduction bottom.", "Band gap in r²SCAN itself, by our DFT code in the ground state: 0.43 eV, direct, at Γ."]}, "run_times": {"this_calculation": ["VASP, PBEsol-1/2 ground state and band-edge search, with the coarser runs that choose the correction (16 atoms, 4×4×4 k-mesh): 25 min on 16 vCPUs (AMD EPYC)."]}}